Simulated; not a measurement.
{"formula": "Na4LiVCl8", "space_group": "Cmmm", "property": "magnetic ground state among collinear orders", "method": {"name": "r²SCAN+U (U = 1 eV on V)", "program": "dft", "known_error": "On oxides and halides with a U in our tests, it told rightly whether a magnet has a net moment or is an antiferromagnet in 158 of 184, missed measured ordered moments by 0.3 μB on average, and gave an order to 10 of 11 that really have none. Its competing phases and elements may have used any of our builds. Put on one zero, their energies agreed within 0.13 meV per atom in nine of ten, but about one magnetic run in fifty ended in another state."}, "notes": ["The moments are spins alone, and a site's is that within a sphere whose radius is about 0.4 of its atom's shortest bond.", "In our tests on five chlorides and bromides, the gap in r²SCAN with a U was up to 1.5 eV too narrow."], "caution": "Some of these results are doubtful; see the notes after them.", "structure": {"cell": {"a": 7.882, "b": 11.053, "c": 7.697}, "sites": [["Na", "8m", 0.25, 0.25, 0.2434], ["Li", "2a", 0, 0, 0], ["V", "2d", 0, 0, 0.5], ["Cl", "4i", 0, 0.2247, 0], ["Cl", "4j", 0, 0.2226, 0.5], ["Cl", "8o", 0.2133, 0, 0.2796]], "relaxed_in": "r²SCAN+U (U = 1 eV on V)", "starting_structure": "a calculated one, made by putting other elements into a structure from the Materials Project or the Crystallography Open Database and relaxing it with the learned potential PET-OMat"}, "values": {"magnetic_order": "ferromagnetic", "kind_of_order_is_decided_in_this_method": false, "net_moment_μB_per_formula_unit": 2.0, "magnetisation_T": 0.07, "site_moments_μB": {"V": 1.77}, "list_of_orders": [{"order": "spins opposed in all of the V–V pairs at 6.79 Å and all at 7.70 Å", "energy_meV_per_magnetic_atom": -0.2}, {"order": "spins opposed in all of the V–V pairs at 6.79 Å and none at 7.70 Å", "energy_meV_per_magnetic_atom": -0.2}, {"order": "spins opposed in half of the V–V pairs at 6.79 Å and all at 7.70 Å", "energy_meV_per_magnetic_atom": -0.1}, {"order": "spins opposed in half of the V–V pairs at 6.79 Å and none at 7.70 Å", "energy_meV_per_magnetic_atom": -0.1}, {"order": "parallel spins", "energy_meV_per_magnetic_atom": 0}]}, "ground_state": {"method": "r²SCAN+U", "program": "dft", "energy_above_hull_meV_per_atom": 3}, "notes_on_the_results": {"notes": ["By their coarse meshes of k-points, the list's energies can be several meV off.", "The lowest orders that were compared lie within 1 meV per magnetic atom of each other, so in this method the crystal would order only below about 10 K, if at all, unless other pairs of spins couple more strongly.", "The magnetic order is undecided, since the lowest states are too close to rank with confidence. One of them has opposed spins and no net moment, and the values are for another.", "No state is clearly lower than this one, of those found from seven collinear starts. The list's distances and energies, per V, are from rougher runs with fewer k-points, on the structure relaxed from parallel spins. With the full k-points, and relaxed only where that promised a gain, the best other state lies 0.2 meV per V lower. That is so slight that parallel spins are shown by convention. The gap depends on the order: in r²SCAN+U and on the same k-points, another state, with opposed spins and no net moment, has a gap that is 0.07 eV wider. The list leaves out further states, from 0.0 up.", "The electrons with a U may settle in several states, and this is the lowest that a search found in this cell."]}}